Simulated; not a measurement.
{"formula": "Mg2Rh2IrZn5", "space_group": "P4/mbm", "property": "Mössbauer parameters", "of": {"nucleus": "193Ir"}, "method": {"name": "r²SCAN", "program": "dft", "known_error": "These runs use's own PAW data, which differ from the ground state's."}, "notes": ["Spin–orbit coupling is left out, which can move the gradients at and beside Ir. In our tests it moved some heavy elements' by next to nothing, and Bi's in Bi₂Se₃ by over half."], "structure": {"cell": {"a": 8.802, "c": 3.902}, "sites": [["Mg", "4g", 0.1712, 0.6712, 0], ["Rh", "4g", 0.3742, 0.8742, 0], ["Ir", "2a", 0, 0, 0], ["Zn", "2c", 0, 0.5, 0.5], ["Zn", "8j", 0.071, 0.1949, 0.5]], "relaxed_in": "r²SCAN", "starting_structure": "a calculated one from the Alexandria database"}, "values": {"sites": {"Ir": {"isomer_shift_mm_per_s": -1.37, "quadrupole_splitting_mm_per_s": 0.62, "Vzz_1e21_V_per_m2": 4.02, "asymmetry": 0, "Vzz_axis": "along c"}}}, "ground_state": {"method": "r²SCAN", "program": "dft", "energy_above_hull_meV_per_atom": 84, "magnetic_order": "none"}, "notes_on_the_results": {"notes": ["The parameters are for atoms at rest. Velocities are for the γ ray of 73 keV. The splitting has the sign of eQVzz, for the ground level's tabulated quadrupole moment Q of +751 mb (Stone, IAEA, INDC(NDS)-0833, 2021).", "At Ir, a coarser mesh of k-points changes the quadrupole splitting by 0.06 mm/s.", "By Löwdin's projections in the DFT code, Ir's d orbitals hold 8.58 electrons, and dxy + dx²−y² − (dxz + dyz)/2 − dz² is +0.06, with z along the axis of Vzz. These counts move charge from anions to cations, so they compare only between sites with like neighbours, and to about 0.03 electron. A positive imbalance makes Vzz more positive, but uneven p orbitals, which aren't counted, often outweigh it.", "The isomer shift is against Ir metal, from the density at the nucleus by a straight line that is fitted to the measured shifts of 7 sites. So few sites make the known error itself unsure, and five of them are complex ions, which we calculated in salts of our own choice."]}, "run_times": {"this_property": ["r²SCAN single point with electric field gradients (20 atoms, 600 k-points): 73 s on 4 vCPUs (Intel Xeon).", "r²SCAN single point with electric field gradients on a coarser k-mesh as a check (20 atoms, 288 k-points): 72 s on 4 vCPUs (Intel Xeon).", "r²SCAN single point (20 atoms, 288 k-points): 51 s on 16 vCPUs (Intel Xeon).", "Together these used 23 vCPU-minutes."]}}